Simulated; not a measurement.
{"formula": "HfB2", "space_group": "P6/mmm", "property": "the elastic constants, and the bulk, shear and Young's moduli", "method": {"name": "small strains, starting from the crystal as relaxed in vdW-DF-cx", "program": "VASP 6.6.1", "run_in": "vdW-DF-cx", "as_run": ["VASP strained the relaxed crystal, in vdW-DF-cx."], "in_general": "The cell is strained slightly along each independent direction, its atoms are relaxed, and the elastic constants are read from the stresses, in the ground state's own method and magnetic order. The moduli are Hill's means for a dense polycrystal at 0 K. They say how a perfect crystal gives at first, and nothing of when it yields or breaks. Our DFT code, VASP or ABINIT gives the forces and stresses, and our own scripts fit the constants to them. Outside our DFT code they also relax the atoms, and they correct VASP's stress for its cutoff."}, "notes": ["VASP strained the relaxed crystal, in vdW-DF-cx."], "values": {"bulk_modulus_in_GPa": 260, "shear_modulus_in_GPa": 247, "Young's_modulus_in_GPa": 563}, "structure": {"cell": {"a": 3.137, "c": 3.469}, "sites": [["Hf", "1a", 0, 0, 0], ["B", "2d", "1/3", "2/3", 0.5]], "relaxed_in": "vdW-DF-cx", "starting_structure": "a measured one from the Crystallography Open Database"}, "notes_on_the_results": {"notes": ["Elastic constants in GPa (atoms relaxed under strains of about 2%, x along a and y in the plane of a and b): C₁₁ = 606, C₁₂ = 68.9, C₁₃ = 134, C₃₃ = 462, C₄₄ = 269.", "A polycrystal, by Hill's mean: bulk modulus 260 GPa, shear modulus 247 GPa, Young's modulus 563 GPa, Poisson's ratio 0.14."]}, "run_times": {"this_calculation": ["The learned potential PET-OMat, finite-difference Hessian to precondition DFT's relaxation, 4 runs (3 atoms): 1 to 7 s each on 4 vCPUs (AMD EPYC), summing to 15 s.", "VASP, vdW-DF-cx relaxation in a fixed cell for the elastic constants, 4 runs (3 atoms, 11,109 k-points): from 34 s (1 step) to 2.2 min (2 steps) on 16 vCPUs, summing to 5.3 min.", "Together these used 87 vCPU-minutes."]}}